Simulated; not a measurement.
{"formula": "SmVO4", "space_group": "I4_1/amd", "property": "effective masses", "method": {"name": "r²SCAN without spin–orbit coupling or phonons, as the bare bands' conductivity masses, averaged over each edge's carriers at 300 K", "program": "Our DFT code and BoltzTraP2 26.3.1"}, "notes": ["A carrier's mass is the harmonic mean over directions.", "The distance to the next band is the least at one k-point, among the states within 0.1 eV of the edge.", "Real 4f levels, which are left out, can lie within the gap, and then take the place of a band edge.", "The remaining notes are on the crystal's structure and ground state.", "Sm is calculated as trivalent, with its 4f electrons held in the core, so their moment and levels are left out. Its PAW file is pslibrary's, regenerated with an added f projector that was set by agreement with VASP.", "The gap in r²SCAN is usually too narrow, but the 4f levels that are left out, above all Pr's and Tb's, can really lie inside a wide gap, and make the real one narrower still."], "caution": "Some of these results are doubtful; see the notes after them.", "values": {"electron_mass_mₑ": 1.2, "electron_masses_by_direction_mₑ": {"in the ab plane": 1.3, "along c": 0.97}, "electron_density_of_states_mass_mₑ": 1.1, "effective_density_of_conduction_states_at_300_K_per_cm3": 3.1e+19, "conduction_bottom_at": "Γ", "distance_to_the_next_conduction_band_eV": 0.69, "hole_mass_mₑ": 4.3, "hole_masses_by_direction_mₑ": {"in the ab plane": 3.6, "along c": 7.2}, "hole_density_of_states_mass_mₑ": 7.0, "effective_density_of_valence_states_at_300_K_per_cm3": 4.7e+20, "valence_top_at": "Γ", "distance_to_the_next_valence_band_eV": 0.02}, "structure": {"origin_choice": 2, "cell": {"a": 7.271, "c": 6.369}, "sites": [["Sm", "4a", 0, 0.75, 0.125], ["V", "4b", 0, 0.25, 0.375], ["O", "16h", 0, 0.069, 0.204]], "relaxed_in": "r²SCAN", "starting_structure": "a measured one from the Crystallography Open Database"}, "ground_state": {"method": "r²SCAN", "program": "our DFT code", "energy_above_hull_meV_per_atom": 0, "magnetic_order_without_4f_moments": "none"}, "notes_on_the_results": {"on_the_method": {"known_error": "We have no test on bands as narrow as its holes', whose masses depend strongly on the functional, and whose real carriers often hop as small polarons."}}, "run_times": {"this_property": ["Our DFT code, r²SCAN single point with band energies, 3 runs (12 atoms, 4×4×4 k-mesh): from 6 s (bands at 1 k-point) to 8 s (bands at 32 k-points) on 4 vCPUs (AMD EPYC), summing to 22 s.", "Our DFT code, r²SCAN single point with band energies, 4 runs (12 atoms, 4×4×4 k-mesh): from 8 s to 11 s (both of those: bands at 320 k-points) on 16 vCPUs (AMD EPYC), summing to 37 s.", "BoltzTraP2, band interpolation and Boltzmann transport (12 atoms, 7 bands, 519 irreducible k-points): 23 s on 4 vCPUs (Intel Xeon).", "Together these used 13 vCPU-minutes."]}}